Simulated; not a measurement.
{"material": "amorphous SiO₂/largely crystalline HfO₂ with an oxide layer of 50% P and 50% Tc", "family": "dipole layers between amorphous silica and largely crystalline hafnia", "design": {"dopant": "P", "codopant": "Tc", "share": 50}, "added_cations_1e14_per_cm2": {"P": 3.63, "Tc": 3.63}, "method": "Learned potentials made this structure. NEP89 quenched the two films, and PET-MAD relaxed them, and then, with every mass set to 25 u, melted the middle of the stack at 5000 K, held it at 3200 K for 4.5 ps, cooled it to 1400 K in 9 ps and then to 100 K, and relaxed it. r²SCAN at 500 eV (PAW, Γ point, dipole correction) then relaxed it for up to 12 steps, towards 0.12 eV/Å. Atoms tagged 0 stayed where the potentials put them, and those tagged 2 moved as one body. The undoped stacks' and crystalline oxides' values were calculated beforehand in the DFT code, with the same PAW files. A threshold shift is the vacuum step of a blank, which is the same stack with a layer of HfO₂, less this stack's. In trials with P alone, no chain of bonds joined the silica to the hafnia in 3 of 16 cells. The shift of such a cell is that of two separate faces with the oxide between them, and not of a bonded gate stack. In trials with Tc alone, no chain of bonds joined the silica to the hafnia in 8 of 11 cells. The shift of such a cell is that of two separate faces with the oxide between them, and not of a bonded gate stack.", "check_against_measurements": "This method missed its check: for six elements, differences between mean shifts were 0.32 V off, where 0.25 was allowed and predicting no change gives 0.44. That supports a large change's direction, and not its size. The other quantities are unchecked. No measured shift was compared for P. No measured shift was compared for Tc.", "limits": "There is no silicon channel, gate metal or fixed charge, and the layer was put at the interface by hand. The potentials have no explicit long-range electrostatics. PET-MAD's energies favour large dipoles more than r²SCAN's do, so it probably exaggerates differences between layers. The slab's free faces can set its gap. The melt's height is fixed by an assumed volume for each oxide, which the added thickness mostly repeats.", "note": "This is one small glass. Its step scatters from glass to glass by 0.6 to 1.2 V, depending on the layer, so only the mean of many is a prediction. A state's shares are as the DFT code divides it among the atoms, and another division would give other shares.", "zero_of_the_shifts": "The blank only adds HfO₂ to HfO₂, which should shift nothing, yet its vacuum step lies 0.26 ± 0.05 V from that of the stack with no layer, for an unknown cause. So the zero of these shifts is unsure by about that much, and those from the blank were mostly more negative than the measured ones.", "r2SCAN": {"vacuum_step_hafnia_less_silica_eV": -2.03, "slab_gap_eV": 1.336, "highest_filled_state_shares": {"O": 0.94, "Si": 0.01, "Hf": 0.0, "Tc": 0.0, "P": 0.05}, "lowest_empty_state_shares": {"O": 0.49, "Si": 0.0, "Hf": 0.02, "Tc": 0.49, "P": 0.0}, "threshold_shift_V": 0.613, "largest_force_left_eV_per_angstrom": 0.069, "dopants": {"P": {"effective_coordination_number": 3.9, "oxygen_bond_angstrom": 1.535, "share_of_its_oxygens_on_Si": 0.62, "share_of_its_oxygens_on_Hf": 0.19}, "Tc": {"effective_coordination_number": 3.75, "oxygen_bond_angstrom": 1.711, "share_of_its_oxygens_on_Si": 0.0, "share_of_its_oxygens_on_Hf": 0.4}}, "Si_O_Si_bridges": 43, "oxygens_on_one_Si": 11, "O_O_bonds": 0}, "structure_from_the_learned_potentials": {"cell_angstrom": [10.5, 10.5, 31.0], "elements": "O O O O O O Si O O O O O Si Si O O Si O O Si O O Si Si O O O Si O Si Si O O O O O Si O O O Si O O Si Si Si O Si Si Si Si Si O O Si Si O O O O O Si O O Si O O O O O O O Hf O Hf Hf O Hf Hf Hf O Hf O O O O O O O Hf Hf O Hf Hf O O O O Hf O O O Hf O O O O Hf O O O O O Hf O O O Hf Hf Hf O Hf O O O Hf Hf O O O O O O O O O O Hf Hf O O O Hf O O O O O O O Tc O O Tc O O O P P O O P O O O O O O O O O Tc O Tc P O", "tags": "11011101000011110100001111110101011001101010001011111001111110011000000121112121222212212121211121221121211211122111211112222122112212222121112211111111111111111111111111111111", "positions_angstrom": [[8.941, 3.919, 11.348], [3.244, 0.958, 13.385], [5.738, 10.232, 6.217], [10.43, 6.074, 12.22], [5.437, 5.137, 13.196], [4.191, 0.746, 10.813], [6.43, 6.566, 7.445], [10.295, 8.258, 13.394], [1.25, 0.537, 7.33], [0.655, 1.933, 5.209], [3.642, 8.702, 6.655], [6.142, 5.999, 8.967], [5.15, 4.252, 11.808], [4.95, 6.507, 9.943], [10.06, 1.3, 8.997], [5.896, 0.636, 12.798], [0.728, 7.141, 7.846], [2.222, 1.765, 9.405], [9.621, 7.134, 5.299], [8.644, 1.46, 8.184], [10.139, 5.967, 7.603], [3.02, 0.403, 5.537], [7.021, 7.606, 11.796], [9.09, 5.112, 12.496], [8.707, 10.433, 13.153], [7.813, 1.427, 11.282], [10.468, 9.551, 11.149], [10.464, 3.39, 14.998], [0.461, 9.756, 5.104], [7.379, 0.178, 12.204], [0.999, 1.764, 8.366], [5.594, 7.479, 11.028], [2.16, 6.698, 7.193], [0.87, 7.536, 9.41], [6.446, 3.722, 11.03], [4.944, 6.432, 6.73], [1.363, 0.512, 5.713], [7.889, 2.621, 9.079], [5.01, 6.452, 18.587], [7.773, 0.113, 7.958], [3.233, 0.468, 9.537], [8.379, 9.39, 5.787], [9.334, 2.467, 15.813], [7.14, 9.61, 6.844], [4.124, 10.233, 6.594], [3.674, 7.267, 7.366], [4.386, 2.926, 12.295], [10.28, 2.947, 6.194], [1.204, 8.663, 10.524], [10.145, 9.764, 12.756], [1.868, 0.996, 14.256], [7.821, 2.944, 10.683], [9.952, 4.137, 13.703], [0.056, 8.493, 7.25], [9.87, 8.713, 5.798], [4.442, 1.296, 12.338], [1.269, 2.455, 14.638], [0.776, 0.216, 13.374], [4.343, 5.223, 10.766], [8.098, 6.452, 11.551], [5.768, 3.246, 17.394], [9.252, 5.818, 6.247], [8.962, 2.128, 6.732], [7.306, 9.193, 11.537], [9.64, 1.56, 17.146], [9.746, 4.379, 5.603], [3.961, 7.389, 8.961], [6.796, 8.162, 7.508], [7.65, 5.815, 6.652], [4.055, 0.388, 8.088], [0.745, 3.134, 7.51], [2.336, 9.656, 9.897], [5.228, 6.609, 24.366], [1.882, 9.313, 21.501], [5.332, 0.202, 20.346], [8.696, 5.758, 20.022], [5.227, 2.725, 25.839], [7.069, 8.301, 21.76], [3.477, 4.021, 25.469], [1.556, 0.262, 20.095], [1.728, 2.726, 25.842], [6.978, 9.272, 25.467], [10.478, 0.242, 24.081], [6.977, 2.772, 23.885], [5.15, 9.342, 21.858], [5.23, 7.977, 25.837], [5.227, 10.418, 25.891], [5.297, 6.835, 22.252], [3.475, 2.77, 23.884], [1.463, 5.685, 20.433], [3.477, 9.272, 25.467], [3.938, 8.88, 19.704], [6.975, 4.021, 25.469], [0.179, 2.892, 21.813], [5.223, 1.516, 22.204], [1.974, 4.04, 21.532], [3.477, 0.244, 24.077], [6.814, 1.599, 20.264], [8.725, 6.608, 24.367], [10.481, 8.022, 23.88], [1.586, 6.878, 22.213], [8.727, 1.92, 22.087], [10.478, 9.269, 25.468], [10.293, 9.654, 20.096], [3.478, 5.494, 24.08], [3.871, 8.356, 16.994], [5.12, 4.071, 22.028], [1.727, 6.608, 24.365], [8.982, 6.783, 15.639], [1.79, 1.597, 22.254], [0.089, 1.632, 20.298], [8.728, 7.976, 25.838], [8.727, 10.418, 25.896], [6.827, 2.853, 21.792], [5.436, 0.111, 18.178], [3.445, 6.399, 20.597], [10.478, 2.769, 23.887], [8.692, 0.457, 20.286], [10.378, 8.311, 21.694], [3.527, 2.738, 21.671], [8.626, 8.485, 17.596], [5.228, 1.358, 24.366], [3.478, 8.021, 23.882], [1.727, 5.167, 25.892], [5.227, 5.168, 25.894], [5.403, 5.55, 20.638], [1.727, 1.358, 24.369], [8.729, 2.727, 25.842], [7.635, 6.086, 17.978], [10.078, 4.614, 21.035], [8.724, 5.167, 25.895], [6.976, 5.494, 24.079], [4.246, 3.884, 19.709], [6.981, 8.022, 23.881], [1.727, 7.976, 25.836], [6.98, 0.246, 24.079], [1.728, 10.417, 25.894], [3.485, 8.072, 21.798], [10.476, 4.021, 25.471], [7.091, 9.611, 20.147], [6.961, 6.901, 20.297], [8.74, 6.915, 22.137], [8.729, 1.359, 24.37], [10.475, 5.494, 24.081], [2.141, 0.198, 15.67], [10.385, 6.972, 20.11], [6.355, 6.036, 15.467], [1.644, 6.575, 14.062], [6.42, 8.504, 16.259], [3.467, 1.183, 20.274], [7.836, 7.271, 16.745], [0.468, 4.41, 16.288], [6.588, 7.381, 13.408], [4.186, 3.582, 17.863], [1.708, 7.789, 11.827], [8.697, 1.116, 18.36], [2.097, 7.006, 18.561], [1.227, 9.958, 16.732], [6.544, 5.926, 13.985], [7.248, 4.412, 20.6], [1.499, 4.496, 18.687], [0.325, 4.072, 17.802], [7.844, 5.174, 13.651], [9.559, 4.67, 18.398], [8.732, 9.523, 22.045], [7.291, 0.656, 16.12], [3.634, 4.878, 16.939], [0.311, 2.517, 17.861], [3.251, 2.232, 17.508], [1.788, 10.362, 18.144], [1.078, 8.526, 16.502], [3.699, 7.591, 18.463], [4.771, 0.145, 15.483], [5.97, 10.232, 16.549], [0.83, 7.101, 12.983], [10.356, 0.216, 16.574]]}, "structure_after_r2SCAN": {"cell_angstrom": [10.5, 10.5, 31.0], "elements": "O O O O O O Si O O O O O Si Si O O Si O O Si O O Si Si O O O Si O Si Si O O O O O Si O O O Si O O Si Si Si O Si Si Si Si Si O O Si Si O O O O O Si O O Si O O O O O O O Hf O Hf Hf O Hf Hf Hf O Hf O O O O O O O Hf Hf O Hf Hf O O O O Hf O O O Hf O O O O Hf O O O O O Hf O O O Hf Hf Hf O Hf O O O Hf Hf O O O O O O O O O O Hf Hf O O O Hf O O O O O O O Tc O O Tc O O O P P O O P O O O O O O O O O Tc O Tc P O", "tags": "11011101000011110100001111110101011001101010001011111001111110011000000121112121222212212121211121221121211211122111211112222122112212222121112211111111111111111111111111111111", "positions_angstrom": [[9.062, 4.075, 11.045], [3.356, 0.914, 13.114], [5.738, 10.232, 6.217], [10.554, 6.249, 12.008], [5.583, 5.245, 13.105], [4.344, 0.867, 10.656], [6.43, 6.566, 7.445], [10.492, 8.323, 13.355], [1.25, 0.537, 7.33], [0.655, 1.933, 5.209], [3.642, 8.702, 6.655], [6.142, 5.999, 8.967], [5.245, 4.306, 11.763], [4.968, 6.541, 9.929], [10.056, 1.313, 9.004], [6.036, 0.682, 12.625], [0.728, 7.141, 7.846], [2.222, 1.786, 9.402], [9.621, 7.134, 5.299], [8.644, 1.46, 8.184], [10.139, 5.967, 7.603], [3.02, 0.403, 5.537], [7.152, 7.721, 11.57], [9.244, 5.243, 12.2], [8.764, 10.35, 13.046], [8.029, 1.558, 11.279], [10.489, 9.492, 11.032], [10.672, 3.47, 14.603], [0.461, 9.756, 5.104], [7.516, 0.239, 12.049], [0.999, 1.764, 8.366], [5.662, 7.546, 10.954], [2.16, 6.698, 7.193], [0.943, 7.532, 9.395], [6.55, 3.79, 11.003], [4.944, 6.432, 6.73], [1.363, 0.512, 5.713], [7.847, 2.627, 9.013], [5.23, 6.533, 18.042], [7.773, 0.113, 7.958], [3.269, 0.524, 9.507], [8.379, 9.39, 5.787], [9.522, 2.552, 15.39], [7.14, 9.61, 6.844], [4.124, 10.233, 6.594], [3.674, 7.267, 7.366], [4.524, 2.974, 12.288], [10.28, 2.947, 6.194], [1.293, 8.683, 10.463], [10.228, 9.769, 12.628], [1.988, 1.026, 13.952], [7.913, 3.031, 10.584], [10.138, 4.215, 13.328], [0.056, 8.493, 7.25], [9.87, 8.713, 5.798], [4.594, 1.347, 12.186], [1.476, 2.52, 14.304], [0.826, 0.328, 13.1], [4.383, 5.262, 10.765], [8.231, 6.579, 11.296], [6.059, 3.198, 16.804], [9.252, 5.818, 6.247], [8.962, 2.128, 6.732], [7.403, 9.306, 11.27], [9.835, 1.637, 16.705], [9.746, 4.379, 5.603], [3.961, 7.389, 8.961], [6.796, 8.162, 7.508], [7.65, 5.815, 6.652], [4.055, 0.388, 8.088], [0.745, 3.134, 7.51], [2.411, 9.702, 9.891], [5.478, 6.649, 23.857], [2.127, 9.357, 21.049], [5.581, 0.276, 19.87], [8.958, 5.83, 19.574], [5.477, 2.765, 25.33], [7.304, 8.361, 21.266], [3.727, 4.061, 24.96], [1.798, 0.353, 19.686], [1.978, 2.765, 25.333], [7.229, 9.312, 24.958], [10.728, 0.282, 23.572], [7.227, 2.811, 23.376], [5.382, 9.385, 21.357], [5.48, 8.017, 25.328], [5.477, 10.457, 25.382], [5.542, 6.873, 21.744], [3.726, 2.81, 23.376], [1.716, 5.735, 19.923], [3.728, 9.311, 24.958], [4.125, 8.934, 19.198], [7.225, 4.061, 24.96], [0.432, 2.963, 21.313], [5.472, 1.567, 21.715], [2.241, 4.074, 21.003], [3.728, 0.283, 23.568], [7.039, 1.685, 19.776], [8.976, 6.647, 23.858], [10.731, 8.062, 23.372], [1.847, 6.908, 21.714], [8.973, 1.97, 21.592], [10.728, 9.309, 24.959], [10.539, 9.746, 19.659], [3.729, 5.534, 23.571], [4.017, 8.401, 16.463], [5.352, 4.125, 21.486], [1.977, 6.647, 23.856], [9.228, 6.826, 15.336], [2.034, 1.632, 21.743], [0.332, 1.727, 19.803], [8.978, 8.016, 25.329], [8.977, 10.458, 25.387], [7.073, 2.925, 21.29], [5.69, 0.184, 17.74], [3.7, 6.463, 20.071], [10.729, 2.809, 23.378], [8.933, 0.534, 19.82], [10.632, 8.365, 21.203], [3.782, 2.792, 21.171], [8.703, 8.53, 17.259], [5.479, 1.398, 23.858], [3.729, 8.06, 23.374], [1.977, 5.207, 25.383], [5.477, 5.207, 25.385], [5.659, 5.616, 20.099], [1.978, 1.397, 23.86], [8.979, 2.766, 25.333], [7.883, 6.031, 17.593], [10.355, 4.704, 20.594], [8.974, 5.207, 25.386], [7.226, 5.533, 23.57], [4.568, 3.958, 19.112], [7.231, 8.062, 23.373], [1.977, 8.015, 25.327], [7.23, 0.285, 23.57], [1.979, 10.456, 25.386], [3.734, 8.114, 21.29], [10.727, 4.061, 24.962], [7.334, 9.697, 19.691], [7.2, 6.986, 19.791], [8.984, 6.948, 21.632], [8.98, 1.398, 23.861], [10.725, 5.533, 23.572], [2.282, 0.161, 15.311], [10.652, 7.046, 19.615], [6.615, 6.137, 15.256], [1.759, 6.519, 13.919], [6.6, 8.581, 15.878], [3.722, 1.264, 19.781], [8.023, 7.256, 16.395], [0.692, 4.487, 15.864], [6.81, 7.488, 13.21], [4.49, 3.58, 17.286], [1.885, 7.89, 11.78], [8.889, 1.228, 17.926], [2.329, 6.996, 18.039], [1.354, 9.976, 16.38], [6.753, 6.033, 13.757], [7.515, 4.498, 20.149], [1.801, 4.502, 18.21], [0.594, 4.107, 17.362], [8.025, 5.263, 13.393], [9.855, 4.71, 18.0], [8.974, 9.553, 21.579], [7.52, 0.722, 15.641], [3.945, 4.863, 16.348], [0.557, 2.554, 17.387], [3.52, 2.24, 16.995], [1.963, 10.423, 17.751], [1.167, 8.539, 16.227], [3.899, 7.655, 17.94], [4.96, 0.224, 15.094], [6.204, 10.311, 16.106], [0.985, 7.159, 12.875], [10.504, 0.256, 16.173]]}, "run_times": ["melt and quench of 2 cells with the learned potential PET-MAD, 64 runs (176 atoms): 3,109 to 8,227 s each on 4 vCPUs (AMD EPYC, Intel Xeon).", "r²SCAN relaxation, 126 runs (176 atoms): 161 to 2,006 s each on 16 vCPUs (AMD EPYC, Intel Xeon).", "HSE06 single point, 3 runs (176 atoms): 823 to 1,023 s each on 16 vCPUs (AMD EPYC)."]}